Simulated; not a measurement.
{"formula": "Zr9Mo4S", "space_group": "P6_3/mmc", "property": "electric field gradients and quadrupole couplings", "method": {"name": "r²SCAN", "program": "dft", "known_error": "In our tests on 74 crystals, 83 quadrupole couplings of various elements lay typically 10% from the measured ones, and within 25% four times in five, though small ones can be far off."}, "notes": ["The gradients are for atoms at rest. Vzz is the tensor's principal value of largest size. A coupling is the size of eQVzz/h, for the isotope's tabulated quadrupole moment Q (Stone, IAEA, INDC(NDS)-0833, 2021). A site's number counts its element's sites in the structure's order."], "values": {"sites": {"Zr1": {"Vzz_1e21_V_per_m2": -13.4, "asymmetry": 0.42, "isotope": "91Zr", "quadrupole_coupling_size_MHz": 56.8, "highest_NQR_line_MHz": 16.5}, "Zr2": {"Vzz_1e21_V_per_m2": 3.2, "asymmetry": 0.69, "isotope": "91Zr", "quadrupole_coupling_size_MHz": 13.6, "highest_NQR_line_MHz": 3.79}, "Mo1": {"Vzz_1e21_V_per_m2": 7.48, "asymmetry": 0.0, "isotope": "95Mo", "quadrupole_coupling_size_MHz": 3.98, "highest_NQR_line_MHz": 1.19}, "Mo2": {"Vzz_1e21_V_per_m2": 3.39, "asymmetry": 0.54, "isotope": "95Mo", "quadrupole_coupling_size_MHz": 1.8, "highest_NQR_line_MHz": 0.515}, "S": {"Vzz_1e21_V_per_m2": -2.75, "asymmetry": 0.0, "Vzz_axis": "along c", "isotope": "33S", "quadrupole_coupling_size_MHz": 4.61, "highest_NQR_line_MHz": 2.3}}}, "structure": {"cell": {"a": 8.747, "c": 8.616}, "sites": [["Zr", "6h", 0.5403, 0.0806, 0.25], ["Zr", "12k", 0.1972, 0.3944, 0.0485], ["Mo", "2a", 0, 0, 0], ["Mo", "6h", 0.8918, 0.7836, 0.25], ["S", "2c", "1/3", "2/3", 0.25]], "relaxed_in": "r²SCAN", "starting_structure": "a calculated one from the Materials Project"}, "ground_state": {"method": "r²SCAN", "program": "dft", "energy_above_hull_meV_per_atom": 26, "magnetic_order": "none"}, "notes_on_the_results": {"notes": ["By Löwdin's projections, S's p orbital along the axis of Vzz holds 1.57 electrons, and the two across it 1.53 each on average. These counts move charge from anions to cations, so they compare only between sites with like neighbours, and to about 0.03 electron. In our tests an imbalance of under 0.2 electron followed the gradient poorly.", "At Zr1, Zr2, Mo1 and Mo2, a coarser mesh of k-points may change the gradient by up to a quarter, or by 0.04 × 10²¹ V/m² where it is small."]}, "run_times": {"this_property": ["r²SCAN single point with electric field gradients, 2 runs (28 atoms): 11 s (5×5×5 k-mesh) and 32 s (6×6×6 k-mesh) on 16 vCPUs (Intel Xeon).", "r²SCAN single point (28 atoms, 6×6×6 k-mesh): 65 s on 16 vCPUs (Intel Xeon).", "Together these used 29 vCPU-minutes."]}}